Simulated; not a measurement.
{"formula": "CaNiH3BP2O10", "space_group": "C2/c", "property": "magnetic ground state among collinear orders", "method": {"name": "r²SCAN+U (U = 2.4 eV on Ni)", "program": "dft", "known_error": "On oxides and halides with a U in our tests, it told rightly whether a magnet has a net moment or is an antiferromagnet in 158 of 184, missed measured ordered moments by 0.3 μB on average, and gave an order to 10 of 11 that really have none. Its competing phases and elements may have used one too. Put on one zero, their energies agreed within 0.13 meV per atom in nine of ten, but about one magnetic run in fifty ended in another state."}, "notes": ["The moments are spins alone, and a site's is that within a sphere whose radius is about 0.4 of its atom's shortest bond.", "In our tests on oxides of divalent Mn or Ni, the gap in r²SCAN with a U was mostly too narrow, by up to 1.8 eV."], "caution": "Some of these results are doubtful; see the notes after them.", "structure": {"cell": {"a": 10.275, "b": 8.308, "c": 9.156, "beta": 116.02}, "sites": [["Ca", "4e", 0, 0.1262, 0.25], ["Ni", "4c", 0.25, 0.25, 0], ["H", "4d", 0.25, 0.25, 0.5], ["H", "8f", 0.0149, 0.3253, 0.5828], ["B", "4e", 0, 0.5254, 0.25], ["P", "8f", 0.2168, 0.0664, 0.673], ["O", "8f", 0.0589, 0.3831, 0.8998], ["O", "8f", 0.1153, 0.4124, 0.2558], ["O", "8f", 0.1573, 0.1902, 0.5291], ["O", "8f", 0.1625, 0.1039, 0.7985], ["O", "8f", 0.1645, 0.1032, 0.1134]], "relaxed_in": "r²SCAN+U (U = 2.4 eV on Ni)", "starting_structure": "a measured one from the Crystallography Open Database"}, "values": {"magnetic_order": "antiferromagnetic", "kind_of_order_is_decided_in_this_method": true, "net_moment_μB_per_formula_unit": 0.0, "site_moments_μB": {"Ni": [1.74, -1.74]}, "list_of_orders": [{"order": "the ground state's order (spins opposed in all of the Ni–Ni pairs at 5.17 Å, all at 6.18 Å and none at 6.61 Å)", "energy_meV_per_magnetic_atom": -7.3}, {"order": "spins opposed in none of the Ni–Ni pairs at 5.17 Å, all at 6.18 Å and all at 6.61 Å", "energy_meV_per_magnetic_atom": -7.3}, {"order": "spins opposed in half of the Ni–Ni pairs at 5.17 Å, half at 6.18 Å and half at 6.61 Å", "energy_meV_per_magnetic_atom": -3.7}, {"order": "spins opposed in half of the Ni–Ni pairs at 5.17 Å, half at 6.18 Å and all at 6.61 Å", "energy_meV_per_magnetic_atom": -3.7}, {"order": "parallel spins", "energy_meV_per_magnetic_atom": 0}]}, "ground_state": {"method": "r²SCAN+U", "program": "dft", "energy_above_hull_meV_per_atom": 0}, "notes_on_the_results": {"notes": ["By their coarse meshes of k-points, the list's energies can be several meV off.", "Spins are opposed in all of the Ni–Ni pairs at 5.17 Å and in all at 6.18 Å. The spins form alternating (001) layers, 4.1 Å apart.", "This is the lowest state found from eight collinear starts. The list's distances and energies, per Ni, are from rougher runs with fewer k-points, on the structure relaxed from parallel spins. With the full k-points, and relaxed only where that promised a gain, this state lies 7.3 meV per Ni below parallel spins. Relaxing this order promised next to no gain, so its structure is the one to which the parallel start relaxed. The list leaves out further states, from −3.7 up."]}}